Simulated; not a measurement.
{"formula": "Pt3Te2", "space_group": "R32", "property": "electron–phonon coupling and superconductivity", "method": {"name": "Harmonic phonons and their coupling to the electrons by linear response in r²SCAN, without spin–orbit coupling, and then the isotropic Eliashberg equations, with an assumed μ* of 0.13, the conventional value (arXiv:cond-mat/9604124), which we take at the phonons' root mean square energy", "program": "dft", "known_error": "In our tests on 39 superconductors it gave 0.3 to 5.5 times the measured transition temperature, and typically 1.3 times, on 20 its λ was typically 1.5 times the value inferred from experiment, and a few metals that hardly superconduct, or don't, got transitions of up to 12 K."}, "notes": ["The mesh of phonons stands for a supercell 14 Å wide. The electrons' smearing of 0.4 eV, with which the phonons were calculated, can hide a weak charge-density wave. For the sums over the Fermi surface, the phonons and their coupling were interpolated onto a much denser mesh.", "Spin–orbit coupling is left out, which may matter with Pt.", "A transition temperature of zero means that none was found down to 0.1 K."], "caution": "Some of these results are doubtful; see the notes after them.", "values": {"electron_phonon_coupling_lambda": 0.26, "lambda_by_the_element_that_moves": {"Pt": 0.18, "Te": 0.09}, "three_lowest_branches_share_of_lambda_percent": 32, "most_strongly_coupled_share_of_the_zone_that_gives_half_of_lambda_percent": 39, "superconducting_temperature_K": 0.0, "superconducting_temperature_at_other_mu_star_K": {"0.10": 0, "0.16": 0}, "superconducting_temperature_anisotropic_K": 0.0, "sommerfeld_coefficient_with_phonon_enhancement_mJ_per_K2_per_mol_of_formula_units": 5.0, "states_of_both_spins_at_fermi_level_per_eV_per_atom": 0.34, "plasma_energy_eV": 3.8, "root_mean_square_fermi_speed_1e6_m_per_s": 0.58, "coupling_weighted_logarithmic_mean_phonon_energy_meV": 11, "coupling_weighted_root_mean_square_phonon_energy_meV": 14, "lambda_times_mean_square_phonon_energy_meV2": 48, "phonon_energy_below_which_half_of_lambda_lies_meV": 11, "highest_phonon_energy_meV": 23}, "structure": {"cell": {"a": 6.756, "c": 8.073}, "sites": [["Pt", "9d", 0.2444, 0, 0], ["Te", "6c", 0, 0, 0.2677]], "relaxed_in": "r²SCAN", "starting_structure": "a calculated one from the Alexandria database"}, "ground_state": {"method": "r²SCAN", "program": "dft", "energy_above_hull_meV_per_atom": 42, "magnetic_order": "none"}, "notes_on_the_results": {"notes": ["The density of states is averaged over much less than 0.1 eV, and a mean over that range differs from it.", "With an eighth of the points on the mesh for the Fermi surface, λ comes out within 1%. The full mesh's density of states is within 3% of the converged one. The phonons' own mesh wasn't refined. The phonons were calculated directly at none of the wavevectors that would double the primitive cell, so an instability there could be missed."]}, "run_times": {"this_property": ["r²SCAN single point, 2 runs (5 atoms): 5 s (108 k-points) and 22 s (864 k-points) on 4 vCPUs (Intel Xeon).", "r²SCAN relaxation (5 atoms, 500 k-points, 4 steps): 18 s on 4 vCPUs (Intel Xeon).", "r²SCAN DFPT electron–phonon coupling with its ground state, Boltzmann resistivity and Eliashberg equations (5 atoms, 6×6×6 k-mesh, 3×3×3 q-mesh, 18×18×18 fine k- and q-mesh): 6.9 min on 60 vCPUs (Intel Xeon).", "Together these used 7.0 vCPU-hours."]}}